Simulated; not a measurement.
{"step": "OC(O)CFO* → CFC(O)O* + O*", "face": "Ir(100)", "about": "Part of a network of reactions for the thermal atomic layer deposition of Ir on itself. The slab was cut from the crystal at rev-vdW-DF2's lattice (a = 3.859 Å), and is 7.7 Å thick, with its lowest 60% of atoms held. In rev-vdW-DF2 its surface energy is 22% above that of the lowest face that was tried, (111). In rev-vdW-DF2's tests of this slab with Cl, CO and an adatom, a finer k-mesh than the energies' moved an energy of adsorption by up to 0.009 eV (0.5%), a wider cell (where the site was the same) by 0.02 eV (0.9%), and more held layers by 0.06 eV (3.3%), where the percentages are of those energies' mean size. This face is as it was cut. A real clean Ir(100) takes on a denser, nearly hexagonal top layer, which many adsorbates undo, and which wasn't calculated.", "method": "Plane-wave PAW DFT in our DFT code. rev-vdW-DF2 made the structures and vibrations, from starts that learned potentials proposed, and r²SCAN+rVV10, optB88-vdW and RPBE are single points on those structures. optB88-vdW is close kin to rev-vdW-DF2, so their agreement shows little, and RPBE has no dispersion, so it binds large fragments too weakly. A star marks what is adsorbed. Each fragment is alone in its cell on a clean face, where a film that grows is crowded and rough. Energies are electronic, with no zero-point energy unless they say so. The slab is Ir80, with its lowest 48 atoms held, in a cell of 1.19 nm² by 25 Å, with a dipole correction. Its k-mesh is 2×2 shifted for structures and 3×3 shifted for energies, which are extrapolated from a Gaussian smearing of 0.2 eV. Each energy had a search for lower electronic states. rev-vdW-DF2's also tested for a magnet, and the other methods have spin only where it found one. Wavenumbers are with the slab held still, so by the reduced mass the stretch of a bond to one of its atoms is too low, by up to about half where that atom is much the lighter. Reactants and products are each at their lowest found, and apart, from runs that aren't among those timed here. Atoms count as bonded within 1.22 times the sum of their covalent radii plus 0.1 Å, and hollows of different stacking aren't told apart.", "search": "The learned potential PET-MAD began 18 scans and 40 guesses with the bonds half made, and refined the lowest, which it also tried at 24 other places. Another learned potential climbed from 32 copies of the lowest tops. DFT tried 2 of the lowest paths, and a lower one may exist. Moves between sites and conformers are taken to be faster than the step. One calculator jumped between all these structures, which is the likely cause of any warning on its trajectory's energy.", "known_errors": ["Against 15 barriers of small molecules on Ru, Rh, Ir and NiAl, derived from measurements (three are those of functionals that match molecular beams, one of them RPBE), the mean absolute error was 0.41 eV (46% of the mean size) in rev-vdW-DF2, 0.50 (55%) in r²SCAN+rVV10, 0.35 (39%) in optB88-vdW and 0.16 (18%) in RPBE. On average rev-vdW-DF2 put the 7 from the gas 0.56 eV (77%) too low, the 5 splittings on the surface 0.29 eV (31%) too low and the 3 recombinations 0.28 eV (22%) too high. In rev-vdW-DF2, 29 differences between them of over 0.2 eV (0.87 on average) were 58% off, and 86% had the right sign. So rev-vdW-DF2 missed our pass mark (0.2 eV and 25%, with differences under 50% off and 85% right in sign). RPBE met it. Trends between faces are barely tested. No measured case had a halogen, a precursor or a large ligand, or was on Mo or a silicide.", "A random 162 steps were searched again on PET-MAD alone, about three times as hard and from another seed. In rev-vdW-DF2 its top was over 0.1 eV lower (about 14% of a typical barrier) in 24, and that much higher in 11. Only 10 of the lower ones were converged saddles that lead to the products, and those were at most 0.5 eV lower.", "As a test of the program alone, VASP made r²SCAN+rVV10 single points on the same structures for 1099 steps of smaller fragments without spin. Its barriers differed from our DFT code's by a mean 0.004 eV (0.6% of their mean size), and by at most 0.03."], "outcome": "The top is a saddle that was converged on DFT's forces, with a negative curvature along its mode. DFT relaxations from its two sides gave the structures before and after it. Those could stop at 0.05 eV/Å, so either may be a shelf and no true minimum.", "top_above_the_reactants_eV": {"rev-vdW-DF2": 0.82, "r²SCAN+rVV10": 0.79, "optB88-vdW": 0.83, "RPBE": 1.25, "range": "0.46 eV, 50% of their mean size (0.04 eV without RPBE)"}, "reaction_energy_eV": {"rev-vdW-DF2": -0.41, "r²SCAN+rVV10": -0.57, "optB88-vdW": -0.36, "RPBE": 0.12, "range": "0.69 eV, 189% of their mean size (0.21 eV without RPBE)", "signs": "differ, but only by RPBE's"}, "rates": {"about": "By transition-state theory, at kT/h over the highest in free energy of the top and the two sides, with no tunnelling, diffusion or count of equivalent paths. Where two fragments meet, a constant is per site, and is to be multiplied by both coverages. The adsorbate's atoms vibrate harmonically on a rigid slab, with imaginary modes and those under 50 cm⁻¹ raised to that, which understates the entropy of what is loosely bound.", "°C": [200, 300, 400], "forward": {"rev-vdW-DF2_zero_point_change_to_the_top_eV": -0.08, "rev-vdW-DF2_prefactor_over_the_top_at_300_°C_per_s": "5.3e+11", "log10_rate_constant_per_s": {"rev-vdW-DF2": [3.9, 5.3, 6.3], "r²SCAN+rVV10": [4.2, 5.5, 6.5], "optB88-vdW": [3.7, 5.1, 6.1], "RPBE": [-0.8, 1.4, 3.0], "range": [5.0, 4.1, 3.5], "range_without_RPBE": [0.5, 0.4, 0.4]}}, "backward": {"rev-vdW-DF2_zero_point_change_to_the_top_eV": -0.01, "rev-vdW-DF2_prefactor_over_the_top_at_300_°C_per_s": "7.2e+12", "log10_rate_constant_per_s": {"rev-vdW-DF2": [-0.1, 2.2, 3.8], "r²SCAN+rVV10": [-1.6, 1.0, 2.8], "optB88-vdW": [0.2, 2.4, 4.0], "RPBE": [0.9, 3.0, 4.5], "range": [2.5, 2.0, 1.7], "range_without_RPBE": [1.8, 1.4, 1.2]}}}, "in_rev-vdW-DF2": {"apart": {"OC(O)CFO*": "O to 1 Ir (×2)", "O*": "O to 2 Ir", "CFC(O)O*": "O to 2 Ir; C to 2 Ir"}, "along_the_path": {"before": {"eV_against_the_top_on_the_structures_mesh": -0.4, "parting_C4–O5_Å": 1.41, "bonded": "O to 1 Ir; C to 1 Ir; O to 2 Ir"}, "top": {"eV_against_the_top_on_the_structures_mesh": 0.0, "parting_C4–O5_Å": 1.94, "bonded": "O to 1 Ir; C to 1 Ir; O to 2 Ir"}, "after": {"eV_against_the_top_on_the_structures_mesh": -0.47, "parting_C4–O5_Å": 3.23, "bonded": "O to 1 Ir; C to 1 Ir; O to 2 Ir"}}, "at_the_top": {"bonds_to_the_slab_Å": {"O3–Ir(s)": [2.0], "C4–Ir(s)": [2.0], "O5–Ir(s)": [2.0, 2.03]}, "own_bonds_Å": {"O1–C2": 1.21, "C2–O3": 1.32, "C2–C4": 1.53, "C4–F6": 1.33}, "bader_charge_e": -1.16, "bader_charges_e": {"O1": -1.04, "C2": 1.64, "O3": -0.99, "C4": 0.6, "O5": -0.74, "F6": -0.62}, "work_function_eV": {"clean": 5.81, "with_it": 6.52}, "d_band_centre_of_the_bonded_atoms_when_clean_eV": -2.02, "largest_move_of_a_slab_atom_Å": 0.12, "wavenumbers_cm-1": "362i 62 110 139 172 266 289 320 346 424 500 530 684 739 912 1122 1131 1701", "structure_Å": "O1 0.00 0.00 3.95; C2 -0.08 0.08 2.75; O3 -1.16 -0.23 2.05; C4 1.11 0.58 1.91; O5 0.32 2.30 1.48; F6 2.08 1.02 2.71; Ir(s) -1.17 -0.21 0.05; Ir(s) 1.61 -0.15 0.12; Ir(s) -1.14 2.57 0.10; Ir(s) 1.70 2.62 0.06"}}, "run_times": ["a search for a fragment's poses with the learned potential PET-MAD (86 atoms): 783 s on 16 vCPUs (AMD EPYC).", "a search for a step's saddles with the learned potential PET-MAD (86 atoms): 910 s on 16 vCPUs (Intel Xeon).", "rev-vdW-DF2 search for a saddle and its ends in our DFT code, with the learned potential PET-MAD choosing the steps (86 atoms): 1,329 s on 16 vCPUs (Intel Xeon).", "rev-vdW-DF2 relaxation of a slab in our DFT code (80 atoms): 58 s on 16 vCPUs (Intel Xeon).", "rev-vdW-DF2 single point on a slab in our DFT code, with a search for lower electronic states, 3 runs (80 to 86 atoms): 29 to 641 s each on 16 vCPUs (AMD EPYC).", "r²SCAN+rVV10 single point on a slab in our DFT code, with a search for lower electronic states, 2 runs (80 to 86 atoms): 193 to 245 s each on 16 vCPUs (AMD EPYC).", "optB88-vdW single point on a slab in our DFT code, with a search for lower electronic states, 2 runs (80 to 86 atoms): 49 to 72 s each on 16 vCPUs (AMD EPYC).", "RPBE single point on a slab in our DFT code, with a search for lower electronic states, 2 runs (80 to 86 atoms): 56 to 104 s each on 16 vCPUs (AMD EPYC, Intel Xeon).", "searches for saddles and their ends with a learned potential, and not DFT (86 atoms): 20 s on one shared H100.", "rev-vdW-DF2 force constants of an adsorbate by finite differences in our DFT code (86 atoms): 687 s on 16 vCPUs (AMD EPYC)."]}